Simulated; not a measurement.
{"formula": "La10OSe14", "space_group": "I4_1/acd", "property": "a calculation that gave no result", "of": "the gap in a hybrid made for molecules, with unscreened exchange at long range", "method": {"name": "a long-range corrected hybrid, starting from the crystal as relaxed in r²SCAN+rVV10", "program": "The DFT code for the ground state", "settings": {"hybrid": "LC-wPBE"}, "in_general": "CAM-B3LYP (Yanai et al., 2004) and LC-ωPBE (Vydrov and Scuseria, 2006) lack a crystal's screening. Spin–orbit coupling and zero-point motion are left out. Allowing for those, in our tests CAM-B3LYP's gaps were 1 to 3 eV too wide in semiconductors and main-group oxides, and LC-ωPBE's 4 to 5, reaching 5 and 7 with partly filled d shells. CAM-B3LYP was within about 1 eV in alkali halides and alkaline-earth fluorides. The DFT code gives the levels and the moments. Our own scripts find the band edges, taking levels between the k-mesh's points from a like hybrid of shorter range."}, "notes": ["Its times may leave out other runs that it had begun."], "structure": {"origin_choice": 2, "cell": {"a": 15.925, "c": 21.052}, "sites": [["La", "16f", 0.1336, 0.3836, 0.125], ["La", "32g", 0.0049, 0.3795, 0.31], ["La", "32g", 0.1298, 0.0273, 0.0472], ["O", "8a", 0, 0.25, 0.375], ["Se", "16e", 0.3545, 0, 0.25], ["Se", "32g", 0.0223, 0.1186, 0.5013], ["Se", "32g", 0.0387, 0.0713, 0.1719], ["Se", "32g", 0.1575, 0.071, 0.9073]], "relaxed_in": "r²SCAN+rVV10", "starting_structure": "a measured one from the Crystallography Open Database"}, "notes_on_the_results": {"notes": ["For this cell, the quick way to the hybrid's levels needs more memory than its run had here, and the other way might outlast the hours that it's given."]}, "run_times": {"this_calculation": ["The DFT code, check of an input that wasn't run, unfinished: 32 s on 32 vCPUs (AMD EPYC)."]}}